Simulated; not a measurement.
{"formula": "Sr4SeS3", "space_group": "C2/m", "property": "doping limits", "method": {"name": "r²SCAN+rVV10 supercells of the charged native defects, at one k-point, corrected for their size, and set against HSE06's band edges", "program": "VASP 6.6.1, with our DFT code for the band edges and the permittivity, and pydefect 0.10.1 for the correction", "known_error": "Where two crystals' limits differed by 0.75 eV or more, the one with the lower value had reached the higher measured carrier density in 26 of 26 p-type pairs, mostly against three oxides, and 36 of 47 n-type ones, and in wide gaps the limits can be too hopeful by 0.7 eV or more."}, "notes": ["The limits are from vacancies of Sr, Se and S; interstitial Sr, Se and S; the antisites S on Sr, Se on Sr, Sr on S and Sr on Se. Net charges are in brackets, with any spin. With its electrons paired, each is taken at its usual charges, or, if it has none, at growing charges of both signs, up to one that is too great for it, and beyond 4 only as far as its ions' full charges lead. Unpaired electrons are tried where one of those states has a level for them. A listed state needn't be the defect's stable one anywhere in the gap, and at a high charge may include carriers that the host traps beside it. The supercell has 48 atoms, and its images lie 11.4 Å apart. There, at one mean-value k-point, away from Γ, VASP relaxed 101 defect structures with PBEsol, and then, with r²SCAN+rVV10, each defect's best at each charge that it held. A relaxation stops, often at its first step in the second functional, once it is predicted to gain under 4 meV more in the first or 8 meV in the second, and that gain is counted. One that runs out of steps may have up to 50 meV left. The size correction (after Kumagai and Oba) uses a static permittivity of 10.3.", "A limit is the Fermi level at which the first of these native defects costs nothing, and says nothing of whether a dopant dissolves or is shallow.", "The remaining notes are on the crystal's structure and ground state.", "The gap in r²SCAN+rVV10 is typically 20 to 30% too narrow, by our tests."], "structure": {"cell": {"a": 14.241, "b": 4.293, "c": 7.44, "beta": 100.04}, "sites": [["Sr", "4i", 0.1255, 0, 0.3804], ["Sr", "4i", 0.3714, 0, 0.129], ["Se", "2a", 0, 0, 0], ["S", "2d", 0, 0.5, 0.5], ["S", "4i", 0.2514, 0, 0.7491]], "relaxed_in": "r²SCAN+rVV10", "starting_structure": "a calculated one from the Materials Project"}, "values": {"host_band_gap_eV": 3.27, "p_type_limit_above_valence_band_eV": -0.37, "n_type_limit_below_conduction_band_eV": -1.43, "growth_for_these_limits": "the best for each doping"}, "ground_state": {"method": "r²SCAN+rVV10", "program": "our DFT code", "energy_above_hull_meV_per_atom": 5, "magnetic_order": "none"}, "notes_on_the_results": {"notes": ["Aligned by the mean electrostatic potential, HSE06's valence-band top lies 0.37 eV below r²SCAN+rVV10's, and its conduction-band bottom 0.21 eV above r²SCAN+rVV10's, whose gap is 2.70 eV with the supercell's settings. The chemical potentials are bounded by the crystal's competing phases, calculated in our DFT code with r²SCAN+rVV10 at 0 K. Any lower form of its own formula is ignored. These energies put the crystal 5 meV per atom above its competing phases of other formulas, which is within the functional's error, so it is taken as level with them, which narrows the chemical potentials' range or fixes them.", "p-type limit: −0.37 eV, counted from the valence-band top into the gap, and so inside the band. Only with the Fermi level there would the S vacancy (2+) and Se on Sr (2+) cost nothing. In a gap this wide, the error in that edge leaves it open whether p-type doping is hindered. This is with chemical potentials, counted from the elements at 0 K, of −4.59 eV for Sr, −0.18 eV for Se and −0.39 eV for S, in equilibrium with solid SrS from the Materials Project and solid SrSe from the Materials Project.", "In that growth, with the Fermi level at the valence-band top, the formation energies, in the order in which the donors would pin it, are 0.74 eV for the S vacancy (2+), 0.74 eV for Se on Sr (2+), 0.80 eV for the Se vacancy (2+), 1.83 eV for S on Sr (2+), 4.94 eV for Sr on S (4+), 4.98 eV for Sr on Se (4+), 1.59 eV for Se on Sr (+, spin 1/2), 3.37 eV for interstitial Sr (2+), 5.61 eV for Sr on S (3+, spin 1/2), 5.61 eV for Sr on Se (3+, spin 1/2), 2.27 eV for the S vacancy (+, spin 1/2), 2.29 eV for the Se vacancy (+, spin 1/2), 2.40 eV for S on Sr (+, spin 1/2), 7.53 eV for Sr on S (2+), 7.68 eV for Sr on Se (2+), 10.09 eV for Sr on S (+, spin 1/2) and 10.36 eV for Sr on Se (+, spin 1/2). Around the S vacancy (2+), its 6 nearest Sr (at first 3.03 Å away) move about 0.25 Å outwards.", "n-type limit: −1.43 eV, counted from the conduction-band bottom into the gap, and so inside the band. Only with the Fermi level there would the Sr vacancy (2−) cost nothing. This is with chemical potentials, counted from the elements at 0 K, of 0.00 eV for Sr, −4.78 eV for Se and −4.98 eV for S, in equilibrium with elemental Sr, solid SrS from the Materials Project and solid SrSe from the Materials Project.", "In that growth, with the Fermi level at the conduction-band bottom, the formation energies, in the order in which the acceptors would pin it, are 2.86 eV for the Sr vacancy (2−), 9.47 eV for Se on Sr (4−), 9.51 eV for S on Sr (4−), 5.75 eV for Sr on S (2−), 8.86 eV for Se on Sr (3−, spin 1/2), 8.98 eV for S on Sr (3−, spin 1/2), 5.99 eV for interstitial S (2−), 6.65 eV for Sr on Se (2−), 6.85 eV for interstitial Se (2−), 8.34 eV for Se on Sr (2−), 8.41 eV for S on Sr (2−), 4.69 eV for Sr on S (−, spin 1/2), 5.71 eV for Sr on Se (−, spin 1/2), 5.74 eV for the Sr vacancy (−, spin 1/2), 6.57 eV for interstitial S (−, spin 1/2), 7.05 eV for interstitial Se (−, spin 1/2), 10.02 eV for Se on Sr (−, spin 1/2) and 10.28 eV for S on Sr (−, spin 1/2). Where a defect costs more at a greater charge, by these energies it never takes that charge with the Fermi level in the gap. Around the Sr vacancy (2−), its 4 nearest S (at first 3.01 to 3.04 Å away) move about 0.15 Å outwards, and its 2 nearest Se (at first 3.08 Å away) move about 0.05 Å outwards.", "HSE06 often falls short in a gap this wide. DD-RSH-CAM, a hybrid whose exact exchange follows the crystal's screening in r²SCAN, puts the band edges 4.0 eV apart, by our DFT code and without spin–orbit coupling. With its edges in place of HSE06's, the same defects would give a p-type limit of 0.07 eV and an n-type limit of −1.10 eV. In our tests on four oxides and nitrides, published n-type limits lay within about 0.2 eV of DD-RSH-CAM's, and three p-type ones between the two hybrids'.", "S on Sr (4+), S on Sr (3+), Se on Sr (4+) and Se on Sr (3+) are left out, since each doesn't hold that charge here, and takes electrons from the valence band or from distant atoms. The S vacancy (2−), the S vacancy (−), the Se vacancy (2−), the Se vacancy (−), Sr on S (4−), Sr on S (3−), Sr on Se (4−) and Sr on Se (3−) are left out, since each doesn't hold that charge here, and gives electrons to the conduction band or to distant atoms. Whether a defect holds a charge was tested only in PBEsol or r²SCAN, so a state that is left out might be held with the Fermi level between r²SCAN's band edge and HSE06's. Both limits lie beyond r²SCAN's own band edges, so such a state could pin the Fermi level sooner. A hole or an electron in a wide orbital that is made of a band's own states is taken to move with that band's edge from r²SCAN to HSE06. The formation energies above include that change, which is 0.37 eV for the Sr vacancy (−, spin 1/2), 0.83 eV for Sr on S (2−), 0.41 eV for Sr on S (−, spin 1/2), 0.83 eV for Sr on Se (2−) and 0.41 eV for Sr on Se (−, spin 1/2). Far inside a band, a charge state that wasn't calculated can form first. So may one that the defect doesn't hold at the band's edge. Such a limit can therefore be too hopeful, by up to about 1 eV."]}, "run_times": {"this_property": ["Our DFT code, r²SCAN single point, 2 runs (8 atoms): 8 s (48 k-points) and 12 s (200 k-points) on 4 vCPUs (AMD EPYC).", "Our DFT code, r²SCAN single point with band energies, 3 runs (8 atoms, 48 k-points): from 8 s (bands at 15 k-points) to 19 s (bands at 97 k-points) on 4 vCPUs (AMD EPYC), summing to 37 s.", "Our DFT code, HSE06 single point (8 atoms, 48 k-points): 23 s on 16 vCPUs (AMD EPYC).", "Our DFT code, r²SCAN single point with band energies (8 atoms, 80 k-points, bands at 4 k-points): 8 s on 4 vCPUs (AMD EPYC 9R45).", "Our DFT code, r²SCAN DFPT Γ-point phonons, permittivity and Born charges with their ground state (8 atoms, 48 k-points, further k-points of its own for the field's response): 2.2 min on 4 vCPUs (Intel Xeon Platinum 8488C).", "pydefect, finite-size charge corrections, 139 runs: 1 to 3 s each on 4 vCPUs (AMD EPYC), summing to 5.0 min.", "Our DFT code, r²SCAN DFPT permittivity and Born charges with their ground state (8 atoms, 48 k-points, further k-points of its own for the field's response): 79 s on 4 vCPUs (Intel Xeon Platinum 8488C).", "Our DFT code, RPA@r²SCAN dielectric matrix at one q-point with its ground state (8 atoms, 4 k-points, 934 empty bands, 150 eV screening cutoff): 30 s on 16 vCPUs (Intel Xeon).", "Our DFT code, DD-RSH-CAM single point (8 atoms, 48 k-points): 28 s on 16 vCPUs (AMD EPYC).", "Its runs, timed or not, include those on the perfect crystal, and any on an element, but not those behind its hull of competing phases."]}}